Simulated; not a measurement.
{"formula": "Sr2SnO4", "space_group": "Cmce", "property": "core-level shift in X-ray photoemission", "of": {"line": "Sn 3d", "reference": "white tin, in space group 141"}, "method": {"name": "r²SCAN without spin–orbit coupling, with a core electron taken out of one atom in a supercell of 84 atoms, and the valence electrons relaxed (ΔSCF). Our own script subtracts the reference crystal's result", "program": "VASP 6.6.1, with our DFT code and pydefect 0.10.1 for a charged supercell's images", "known_error": "In our tests on 16 lines of oxides with a gap, 11 shifts were 0.4 to 1.5 eV above the measured ones, by 1.1 on average, and the others, which were Ti's and those of the narrow-gap Bi₂O₂Se, were up to 0.8 below them."}, "notes": ["The hole leaves the supercell charged. The screening part includes a correction of +0.53 eV for its periodic images, with the electrons' permittivity of 3.6 to 3.7 that our DFT code gives in r²SCAN.", "Counted from the valence band's top, as the known error's measurements of such crystals are too, a shift tells as much of that top as of the atom's charge. Counted from the Fermi level, as most spectra are, the line would lie higher by up to that top's real distance from the conduction band. The top is r²SCAN's, whose error differs between kinds of state, so a small shift between two crystals with unlike tops may be the functional's.", "A positive shift is a higher binding energy than the reference's. The initial-state part is from the level's depth in the ground state, and the screening part is positive where the hole is screened less well than in the reference. Satellites, vibrations and surfaces are left out.", "The level's depth is from the crystal's own cell, and the screening part from two runs of the supercell with the same settings, with the hole and without. There the hole's atom is a species of its own, and the others may have softer PAW files.", "The reference was calculated at its measured structure.", "The remaining notes are on the crystal's structure and ground state.", "The gap in r²SCAN is typically 20 to 30% too narrow, by our tests."], "values": {"binding_energy_from_the_valence_band_top_eV": 484.05, "binding_energy_shift_eV": -0.85, "initial_state_part_eV": -2.69, "screening_part_eV": 1.84, "counted_from": "the valence band's top", "reference_counted_from": "the Fermi level"}, "structure": {"cell": {"a": 5.719, "b": 12.534, "c": 5.806}, "sites": [["Sr", "8f", 0, 0.1469, 0.4873], ["Sn", "4a", 0, 0, 0], ["O", "8e", 0.25, 0.4834, 0.25], ["O", "8f", 0, 0.1628, 0.0466]], "relaxed_in": "r²SCAN", "starting_structure": "a calculated one from the Materials Project"}, "ground_state": {"method": "r²SCAN", "program": "our DFT code", "energy_above_hull_meV_per_atom": 0, "magnetic_order": "none"}, "run_times": {"this_property": ["Our DFT code, r²SCAN DFPT permittivity and Born charges with their ground state (14 atoms, 48 k-points, further k-points of its own for the field's response): 11 s on 16 vCPUs (AMD EPYC).", "pydefect, image-charge correction: 2 s on 4 vCPUs (AMD EPYC).", "Its runs, timed or not, include those on its reference."]}}